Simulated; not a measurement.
{"property": "adsorption energy", "adsorbate": "SiHCl3", "adsorbate_name": "trichlorosilane", "adsorbate_formula": "HCl3Si", "surface": "bare Al(111)", "series": ["Adsorption of the chlorosilanes on bare Al(111), changing the number of Cl", "Adsorption of SiHCl3 on the close-packed faces of bare metals, changing the metal"], "definition": "The energy of the slab with one adsorbate, less those of the relaxed clean slab and the free adsorbate, so that a negative one means binding. It has no zero-point, thermal or spin–orbit term.", "method": "Plane-wave PAW DFT, with a dipole correction and Gaussian smearing of 0.2 eV, extrapolated to none. r²SCAN+rVV10 relaxed the slabs at a cutoff of 570 eV with a shifted 2×2 mesh, and their energies are single points with a Γ-centred 3×3 mesh. rev-vdW-DF2 and vdW-DF2 each relaxed the lowest structure and its references again, with no search of its own (so a looser form may be lower in it) and with the slab scaled to its own lattice, at 510 eV (570 for vdW-DF2). The free adsorbate is in a box, at Γ with 0.01 eV of smearing. The DFT code's cutoffs are the middle of a smooth edge, and its single points have its search for lower electronic states. The slab's runs have no spin.", "slab": "The slab was cut from the bulk crystal, with 4 atomic layers. The lowest 2 are held at the bulk's places. Its cell has 64 Al, and one adsorbate on one side, which is 0.91 per nm².", "search": "The learned potential PET-MAD with D3 and another learned potential proposed poses from 208 starts and 48 further moves. DFT took a few steps in 7 trials, and went on to relax 4. The search was for the whole molecule, and didn't look for its reactions, whose products may lie much lower. Whichever whole structure was lowest was relaxed further, with a tolerance of 0.005 eV/Å, and 1 that then reacted was dropped, with any similar ones. Starts were put in contact, so a barrier may lie between the gas and a structure here.", "known_errors": "Against 16 measured energies of NH₃ and small organic molecules on Cu, Ag, Au and Pt, r²SCAN+rVV10 failed our check. It missed them by 0.22 eV on average (31% of their mean), always binding too strongly, and changes between like cases by 0.22 eV (42%). The other methods' errors in the energies were 11% in rev-vdW-DF2, 34% in vdW-DF2 and 55% in RPBE (4 cases). None of those adsorbates had Cl or Si. Against the RPA on its own structures, on Cu, Ru, Mo and TiN, r²SCAN+rVV10 bound molecules more strongly by 0.42 eV on average (44%, in 38 cases), and atoms and radicals by 0.45 eV (12%, in 17). rev-vdW-DF2 did so by 21% and 13%. In 70 random cases, two searches that were at least as thorough as this one differed by over 0.05 eV in five (by up to 1.2 eV, or about 50%), and in a sixth only one of them found a minimum with the molecule whole. So a lower structure is missed in a few per cent or more. In 25 cases, 1.3 to 2 times the area moved the energy by 0.02 eV on average (1%), and 0.19 at most. On ten metallic faces two more held layers moved CO's and O's energies by 0.06 eV on average (2%), and by 0.13 at most.", "adsorption_energy_eV": {"r²SCAN+rVV10": -0.35, "rev-vdW-DF2": -0.36, "vdW-DF2": -0.36}, "agreement": "The 3 functionals agree on the sign. They span 0.01 eV, or 3% of r²SCAN+rVV10's value.", "lower_product_from_another_start": {"about": "So in r²SCAN+rVV10 the whole adsorbate is at best metastable. The barrier to this wasn't calculated and may be high, and other products may lie lower.", "binding": "It is split into Cl2HSi (bonded to the surface's Al) and Cl (bonded to the surface's Al). Within the adsorbate 1 Si–Cl bond opened.", "energy_from_the_same_zero_eV": {"r²SCAN+rVV10": -0.88, "rev-vdW-DF2": -1.09, "vdW-DF2": -1.07}}, "in_r²SCAN+rVV10": {"geometry": {"about": "A bond here is a distance within 0.4 Å of the sum of two covalent radii, or 0.3 Å with H.", "binding": "No atom of it is within bonding distance of the surface, and it has no ordinary hydrogen bond.", "pair_that_comes_nearest_to_a_bond_ang": {"adsorbate Cl to surface Al": 3.7}, "height_of_its_lowest_Cl_over_the_outermost_Al_ang": 3.66, "its_most_changed_bonds_free_and_adsorbed_ang": {"Si–Cl": [[2.03, 2.032], [2.03, 2.032], [2.03, 2.032]], "Si–H": [[1.466, 1.466]]}, "largest_move_in_the_slab_but_for_H_ang": {"Al": 0.04}, "shortest_distance_to_its_periodic_images_ang": 7.96}, "parts_of_the_energy_eV": {"straining_the_slab": 0.0, "straining_the_adsorbate": 0.0, "joining_the_two_in_those_shapes": -0.35}, "rVV10's_term_within_the_whole_eV": -0.24, "bader_charges_e": {"warning": "Some basins in these runs were ill defined or lay off the nuclei, so these charges are less sure than usual.", "net_on_the_adsorbate's_atoms": -0.05}, "dipole_of_the_free_adsorbate_debye": 0.76, "work_function_clean_and_covered_eV": [4.17, 3.78], "vibrations": {"about": "Harmonic and unscaled. The slab is fixed. Modes against the surface are rough, and those under 100 cm⁻¹ aren't listed.", "free_per_cm": [2303, 805, 803, 595, 593, 489, 250, 173, 173], "adsorbed_per_cm": [2299, 794, 794, 584, 583, 485, 246, 171, 171], "change_of_zero_point_energy_on_adsorption_eV": 0.0}, "structure": {"about": "In Å, from the slab's nearest atom, with z along the outward normal.", "cell_ang": [[11.281, 0.0, 0.0], [-5.641, 9.77, 0.0], [0.0, 0.0, 28.0]], "adsorbate": ["Si -0.01 -1.74 4.40", "H -0.01 -1.72 5.87", "Cl 1.67 -2.69 3.75", "Cl -0.03 0.16 3.69", "Cl -1.65 -2.74 3.73"], "nearest_atoms_of_the_slab": ["Al 0.00 0.00 0.00", "Al -1.41 -2.44 0.00", "Al 1.41 -2.44 0.00", "Al -2.82 -4.88 0.02", "Al 2.82 -4.88 0.04", "Al 4.23 -2.44 0.04", "Al -4.23 -2.44 0.04", "Al -1.41 2.44 0.04", "Al 1.41 2.44 0.02", "Al 0.00 -4.88 0.03"]}}, "as_the_other_functionals_relaxed_it": {"rev-vdW-DF2": {"lattice_longer_by_percent": 1.3, "distance_from_its_Cl_to_Al_ang": 3.67}, "vdW-DF2": {"lattice_longer_by_percent": 2.6, "distance_from_its_Cl_to_Al_ang": 3.89}}, "orbital_levels_from_the_vacuum_eV": {"about": "An empty level within 1.2 eV of the vacuum is left out.", "r²SCAN+rVV10": {"free_adsorbate": {"highest_filled": -8.33}}}, "runs_below": "They are those on the slab with its adsorbate, and any that ran out of memory. The references' had like inputs, and are left out with their warnings. The first steps were stopped after six on purpose, which the DFT code can call a failure.", "run_times": ["relaxations with a learned potential, and not DFT (69 atoms): 22 s on one shared H100.", "search for poses with the learned potential PET-MAD-S 1.6.0 and D3 (69 atoms): 710 s on 16 vCPUs (AMD EPYC).", "r²SCAN+rVV10 first steps from several poses in the DFT code, 2 runs (69 atoms): 187 to 419 s each on 8 vCPUs (AMD EPYC, Intel Xeon).", "r²SCAN+rVV10 relaxation, 6 runs (69 atoms): 28 to 246 s each on 8 vCPUs (AMD EPYC, Intel Xeon).", "r²SCAN+rVV10 forces at displaced structures, for vibrations, in the DFT code, 2 runs (69 atoms): 569 to 1,039 s each on 8 vCPUs (AMD EPYC).", "r²SCAN+rVV10 single point, 4 runs (69 atoms): 91 to 611 s each on 8 vCPUs (AMD EPYC, Intel Xeon).", "rev-vdW-DF2 relaxation, 2 runs (69 atoms): 109 to 129 s each on 8 vCPUs (AMD EPYC, Intel Xeon).", "rev-vdW-DF2 single point, 2 runs (69 atoms): 30 to 120 s each on 8 vCPUs (AMD EPYC, Intel Xeon).", "vdW-DF2 relaxation, 2 runs (69 atoms): 234 to 283 s each on 8 vCPUs (AMD EPYC, Intel Xeon).", "vdW-DF2 single point, 2 runs (69 atoms): 35 to 100 s each on 8 vCPUs (AMD EPYC, Intel Xeon)."]}